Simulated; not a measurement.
{"formula": "Li3Mg(CO3)(PO4)", "space_group": "P2_1", "property": "Bader charges", "method": {"name": "r²SCAN, with Bader's analysis of the density", "program": "our DFT code", "known_error": "In our tests on over 100 crystals, our DFT code's and VASP's mean charges of an element differed by 0.01 e in the median, and by about 0.3 e at most, in perchlorates, where our DFT code's match a calculation with all the electrons."}, "notes": ["Sites are numbered by element in the order of the structure's list, and are given only where an element's atoms differ by 0.05 e or more.", "A Bader charge is not an oxidation state: in a salt it's usually smaller, and in an alloy it also counts how the atoms share the space.", "Our own script averages the atoms' charges, and gives any maximum of the density on a bond between two like atoms of a non-metal or metalloid to those atoms.", "The remaining notes are on the crystal's structure and ground state.", "The gap in r²SCAN is typically 20 to 30% too narrow, by our tests."], "structure": {"cell": {"a": 4.966, "b": 6.391, "c": 8.263, "beta": 91.89}, "sites": [["Li", "2a", 0.0265, 0, 0.0021], ["Li", "2a", 0.4118, 0.2808, 0.8298], ["Li", "2a", 0.4369, 0.1195, 0.4819], ["Mg", "2a", 0.0488, 0.765, 0.7253], ["C", "2a", 0.4741, 0.2699, 0.1339], ["P", "2a", 0.0453, 0.7648, 0.3334], ["O", "2a", 0.0491, 0.0736, 0.7672], ["O", "2a", 0.0722, 0.4531, 0.7637], ["O", "2a", 0.084, 0.2505, 0.5004], ["O", "2a", 0.2256, 0.2595, 0.0843], ["O", "2a", 0.3527, 0.7831, 0.3549], ["O", "2a", 0.3401, 0.7827, 0.9706], ["O", "2a", 0.4636, 0.7661, 0.7147]], "relaxed_in": "r²SCAN", "starting_structure": "a calculated one from the Alexandria database"}, "values": {"mean_charges_e": {"Li": 0.91, "Mg": 1.77, "C": 2.36, "P": 3.88, "O": -1.54}, "charges_of_unlike_sites_e": {"O1": -1.65, "O2": -1.65, "O3": -1.64, "O4": -1.41, "O5": -1.63, "O6": -1.38, "O7": -1.39}, "mean_basin_volumes_Å3": {"Li": 3.3, "Mg": 4.7, "C": 3.3, "P": 2.7, "O": 15.8}}, "ground_state": {"method": "r²SCAN", "program": "our DFT code", "energy_above_hull_meV_per_atom": 52, "magnetic_order": "none"}, "run_times": {"this_property": ["Our DFT code, r²SCAN single point with Bader charges (26 atoms, 144 k-points): 9 s on 16 vCPUs (AMD EPYC)."]}}